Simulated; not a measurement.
{"formula": "Ca3Cu4Ga2", "space_group": "C2/m", "property": "orbital make-up of the electronic states", "method": {"name": "r²SCAN, with Löwdin's projections of the states", "program": "our DFT code", "known_error": "In our tests on 61 crystals, our DFT code and VASP agreed within 0.05 eV on a centre and 1 point on a share nine times in ten, but another choice of orbitals often changes a share by 10 to 60% of itself, and typically moves a centre by 0.1 eV, or by 0.3 for an early metal's d and 0.7 for a metal's p."}, "notes": ["Our DFT code projects the states on free atoms' orbitals, made orthogonal by Löwdin's method, and our own script averages over energy, so counts and shares are approximate.", "A shell's centre is the mean energy of the middle 80% of its filled states, over all its element's atoms, and its marks are the means around their 10% and 90% points. Its count includes its share of the bonds, so a formally empty shell has one too.", "Energies are from the Fermi level, and states are counted down to −12 eV, or −17 for Ga 4s and Ga 4p. A shell may have gaps between its marks, so its centre is a mean and needn't be a level. Weight in a distant band can pull a mark far out, and the centre too.", "Densities of states are of both spins, and are converged to about 5%, except beside narrow peaks and in dips. Those at the Fermi level are averaged over about 0.1 eV, so beside a steep edge they take in its tail.", "The rest of the states lies in shells that aren't named, such as most elements' outer s, or in no orbital, as between the atoms. Most metals' empty p shells aren't projected on, so their neighbours' counts and shares take in part of that weight.", "The empty d shell of Ca is projected on for the shares, and not for the counts.", "The d shell of Ca is wide enough to take in part of the neighbours' states, so its weight at the Fermi level can be too high."], "structure": {"cell": {"a": 10.419, "b": 4.243, "c": 8.217, "beta": 101.67}, "sites": [["Ca", "2a", 0, 0, 0], ["Ca", "4i", 0.3768, 0, 0.6173], ["Cu", "4i", 0.0855, 0, 0.6375], ["Cu", "4i", 0.2545, 0, 0.9172], ["Ga", "4i", 0.3211, 0, 0.2224]], "relaxed_in": "r²SCAN", "starting_structure": "a calculated one from the Open Quantum Materials Database"}, "values": {"filled_shells": {"Cu 3d": {"electrons_per_atom": 9.8, "centre_eV": -3.17, "lower_mark_eV": -4.0, "upper_mark_eV": -2.4}, "Ga 4s": {"electrons_per_atom": 1.5, "centre_eV": -6.45, "lower_mark_eV": -8.3, "upper_mark_eV": -1.8}, "Ga 4p": {"electrons_per_atom": 3.3, "centre_eV": -2.29, "lower_mark_eV": -4.9, "upper_mark_eV": -0.3}}, "states_at_the_fermi_level_per_eV_per_atom": 0.42, "mean_states_per_eV_per_atom_in_ranges_from_the_fermi_level": {"−1.5 to 0 eV": 0.45, "−0.3 to 0 eV": 0.52, "0 to 0.3 eV": 0.31, "0 to 1.5 eV": 0.47}, "shares_at_the_fermi_level_percent": {"Ga 4p": 39, "Ca 3d": 29, "Cu 3d": 12, "Ga 4s": 2, "the rest": 18}, "states_at_the_fermi_level_per_eV_per_atom_of_its_element": {"Ca 3d": 0.37, "Cu 3d": 0.12, "Ga 4s": 0.03, "Ga 4p": 0.75}}, "ground_state": {"method": "r²SCAN", "program": "our DFT code", "energy_above_hull_meV_per_atom": 0, "magnetic_order": "none"}, "notes_on_the_results": {"notes": ["Within 1.5 eV of the Fermi level the density of states, per eV and atom and averaged over about 0.1 eV, is highest (0.63) at +1.25 eV. Within 1.5 eV of the Fermi level it is lowest (0.27) at +0.25 eV."]}, "run_times": {"this_property": ["Our DFT code, r²SCAN single point with density of states, 2 runs (9 atoms, 405 k-points, 2,312-point k-mesh for the density of states): 47 to 48 s each on 16 vCPUs (AMD EPYC).", "Of these, the runs added for the analysis of the shells (methods run: r²SCAN) used 13 vCPU-minutes.", "Of these, the runs added for the analysis of the Fermi level (methods run: r²SCAN) used 13 vCPU-minutes.", "A calculation may also rest on runs that weren't added for it."]}}